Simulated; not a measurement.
{"formula": "Dy3NiGaSe7", "space_group": "P6_3", "property": "magnetic ground state among collinear orders", "method": {"name": "r²SCAN", "program": "our DFT code", "known_error": "On insulators without a U in our tests, it told rightly whether a magnet has a net moment or is an antiferromagnet in 124 of 135, missed measured ordered moments by 0.4 μB on average, and gave an order to 9 of 22 that really have none. Its competing phases and elements may have used any of our builds. Put on one zero, their energies agreed within 0.13 meV per atom in nine of ten, but about one magnetic run in fifty ended in another state."}, "notes": ["The moments are spins alone, and a site's is that within a sphere whose radius is about 0.4 of its atom's shortest bond.", "Dy is calculated as trivalent, with its 4f electrons held in the core, so their moment and levels are left out. Its PAW file is pslibrary's, regenerated with an added f projector that was set by agreement with VASP."], "caution": "Some of these results are doubtful; see the notes after them.", "structure": {"cell": {"a": 9.965, "c": 6.469}, "sites": [["Dy", "6c", 0.1597, 0.376, 0], ["Ni", "2a", 0, 0, 0.1676], ["Ga", "2b", "1/3", "2/3", 0.5761], ["Se", "2b", "1/3", "2/3", 0.2079], ["Se", "6c", 0.0841, 0.5631, 0.7327], ["Se", "6c", 0.1047, 0.235, 0.404]], "relaxed_in": "r²SCAN", "starting_structure": "a calculated one from the Materials Project"}, "values": {"magnetic_order_without_4f_moments": "antiferromagnetic", "kind_of_order_is_decided_in_this_method": true, "net_moment_without_4f_moments_μB_per_formula_unit": 0.0, "site_moments_without_4f_moments_μB": {"Ni": [1.33, -1.33]}, "list_of_orders": [{"order": "the ground state's order (spins opposed in all of the Ni–Ni pairs at 3.23 Å and 2/3 at 9.96 Å)", "energy_meV_per_magnetic_atom": -30}, {"order": "spins opposed in all of the Ni–Ni pairs at 3.23 Å and none at 9.96 Å", "energy_meV_per_magnetic_atom": -29}, {"order": "spins opposed in half of the Ni–Ni pairs at 3.23 Å and 2/3 at 9.96 Å", "energy_meV_per_magnetic_atom": -15.7}, {"order": "spins opposed in half of the Ni–Ni pairs at 3.23 Å and none at 9.96 Å", "energy_meV_per_magnetic_atom": -15.6}, {"order": "parallel spins", "energy_meV_per_magnetic_atom": 0}]}, "ground_state": {"method": "r²SCAN", "program": "our DFT code", "energy_above_hull_meV_per_atom": 26}, "notes_on_the_results": {"notes": ["By their coarse meshes of k-points, the list's energies can be several meV off.", "Spins are opposed in all of the Ni–Ni pairs at 3.23 Å. The spins form alternating (102) layers, 3.0 Å apart.", "This is the lowest state found from seven collinear starts. The list's distances and energies, per Ni, are from rougher runs with fewer k-points, on the structure relaxed from parallel spins. With the full k-points, and relaxed only where that promised a gain, this state lies 30 meV per Ni below parallel spins. Relaxing this order promised next to no gain, so its structure is the one to which the parallel start relaxed. The list leaves out further states, from −2.3 up.", "Without a U, the gap in r²SCAN of a compound with moments on an open d shell can be several times too narrow."]}}